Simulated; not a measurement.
{"formula": "Sr2CaP2", "space_group": "Ibam", "property": "point defect", "of": {"defect": "C on P's site"}, "method": {"name": "r²SCAN+rVV10 supercell at one k-point, searched from several starting structures in PBEsol, corrected for its size, and set against HSE06's band edges", "program": "VASP 6.6.1, with our DFT code for the band edges and the permittivity, and pydefect 0.10.1 for the correction", "known_error": "Twenty-four acceptors' levels were 0.26 eV from measured ones on average, and mostly too deep; formation energies were 0.5 eV off for Schottky and Frenkel pairs, nearly all in halides, and a like calculation of neutral oxygen vacancies was 0.8 eV off."}, "notes": ["Charges from +3 to −1 were calculated, in a supercell of 50 atoms whose images lie 11.9 Å apart. There, at one mean-value k-point, away from Γ, VASP relaxed 19 defect structures with PBEsol, and then, with r²SCAN+rVV10, the best at each charge that the defect held. A relaxation stops, often at its first step in the second functional, once it is predicted to gain under 4 meV more in the first or 8 meV in the second, and that gain is counted. One that runs out of steps may have up to 50 meV left. The size correction (after Kumagai and Oba) uses a static permittivity of 11 to 43 by axis.", "The remaining notes are on the crystal's structure and ground state.", "The gap in r²SCAN+rVV10 is typically 20 to 30% too narrow, by our tests."], "caution": "Some of these results are doubtful; see the notes after them.", "values": {"host_band_gap_eV": 1.96, "stable_charges": [2, 0, -1], "transition_levels": [{"charges": "+2/0", "above_valence_band_eV": 0.37, "below_conduction_band_eV": 1.59}, {"charges": "0/-1", "above_valence_band_eV": 1.02, "below_conduction_band_eV": 0.94}], "formation_energy_with_fermi_level_at_valence_band_top_eV": {"+3": 1.84, "+2": 1.83, "+1": 2.39, "0": 2.57, "-1": 3.59}, "formation_energy_with_fermi_level_in_mid_gap_eV": 2.57, "growth_for_these_energies": {"favours_the_defect": "most", "chemical_potentials_from_elements_at_0_K_eV": {"C": -0.12, "P": -2.57}, "in_equilibrium_with": ["the phases into which the crystal would decompose, in its place", "solid Sr₃P₂ from the Materials Project", "solid Sr₅P₃ (structure by analogy)", "solid Sr₂C₆P from our own calculations"]}, "unpaired_electrons": {"+2": 1, "0": 1, "-1": 0}, "capture_of_a_carrier": {"charge_before": -1, "captures": "hole", "zero_phonon_line_eV": 1.02, "relaxation_energy_eV": 0.41, "mean_phonon_energy_meV": 24, "huang_rhys_factor": 17.3, "classical_barrier_to_nonradiative_capture_eV": 0.23, "emission_peak_if_radiative_eV": 0.61, "emission_width_at_300_K_eV": 0.35}}, "structure": {"cell": {"a": 7.665, "b": 11.888, "c": 6.544}, "sites": [["Sr", "8j", 0.1401, 0.3535, 0], ["Ca", "4a", 0, 0, 0.25], ["P", "8j", 0.2471, 0.1105, 0]], "relaxed_in": "r²SCAN+rVV10", "starting_structure": "a calculated one from the Alexandria database"}, "ground_state": {"method": "r²SCAN+rVV10", "program": "our DFT code", "energy_above_hull_meV_per_atom": 49, "magnetic_order": "none"}, "notes_on_the_results": {"notes": ["Aligned by the mean electrostatic potential, HSE06's valence-band top lies 0.29 eV below r²SCAN+rVV10's, and its conduction-band bottom 0.14 eV above r²SCAN+rVV10's, whose gap is 1.54 eV with the supercell's settings. Unless it is said below, a deep level stays put while those edges move, so its depth changes by that edge's shift.", "The level (+2/0) takes more than one electron at once (negative U), and there the charge +1 lies 0.20 eV higher.", "At a charge of −1, it has 2 Ca at 2.46 Å and 4 Sr at 2.67 to 3.58 Å, where P had 2 Ca at 2.83 Å and 5 Sr at 3.00 to 3.41 Å (of which 1 Sr is now 3.61 Å away). At a charge of 0, with one unpaired electron and 75% of the atoms' spin on one C, it has 2 Ca at 2.46 to 2.48 Å and 3 Sr at 2.82 to 3.00 Å, where P had 2 Ca at 2.83 Å and 5 Sr at 3.00 to 3.41 Å (of which 2 Sr are now 3.72 to 3.78 Å away). At a charge of +2, with one unpaired electron and 59% of the atoms' spin on one C, it has 1 P at 1.80 Å, 3 Sr at 2.69 to 2.84 Å and 1 Ca at 2.69 Å, where P had 2 Ca at 2.83 Å and 5 Sr at 3.00 to 3.41 Å (of which 2 Sr are now 4.91 to 5.71 Å away and 1 Ca is now 4.41 Å away), and lies 2.4 Å off the site.", "These energies put the crystal 49 meV per atom above its competing phases of other formulas, so it is taken as level with them, which narrows the chemical potentials' range or fixes them.", "At a charge of −1 the defect can capture a hole from the valence-band top, which frees 1.02 eV. The atoms then move, by 2.8 amu^½ Å in mass-weighted distance, and give 0.41 eV to phonons, so the emission peaks at 0.61 eV. Of that relaxation, 0.17 eV is the correction for the cell's size, mostly for the ions' polarisation beyond it. The motion and its forces are only those within the cell. By the forces that set off that motion, the phonons' mean energy is 24 meV, and so the Huang–Rhys factor is 17. That makes the band 0.23 eV wide at half its height in the cold, and 0.35 eV at 300 K. The two states' parabolas cross 0.23 eV up, which is the classical barrier to capture without light. Any error in HSE06's gap passes into these energies. Stiff modes rule the phonons' mean energy, so the Huang–Rhys factor is a lower bound. In our tests in GaN, this method's emission peaks were 0.15 to 0.9 eV too low.", "At a charge of +2 it has moved so far that it is really an interstitial beside a vacancy. Only the nearest neighbours are listed, so longer bonds may be left out."]}, "run_times": {"this_property": ["Our DFT code, r²SCAN single point, 2 runs (10 atoms): 6 s (32 k-points) and 10 s (144 k-points) on 4 vCPUs (AMD EPYC).", "Our DFT code, r²SCAN single point with band energies, 3 runs (10 atoms): from 7 s (32 k-points, bands at 4 k-points) to 14 s (32 k-points, bands at 63 k-points) on 4 vCPUs, summing to 33 s.", "Our DFT code, HSE06 single point with band energies (10 atoms, 32 k-points, bands at 1 k-point): 48 s on 16 vCPUs (Intel Xeon).", "Our DFT code, r²SCAN DFPT Γ-point phonons, permittivity and Born charges with their ground state (10 atoms, 48 k-points, further k-points of its own for the field's response): 56 s on 16 vCPUs (AMD EPYC).", "Our DFT code, r²SCAN DFPT Γ-point phonons with their ground state (10 atoms, 240 k-points): 97 s on 16 vCPUs (Intel Xeon).", "pydefect, finite-size charge corrections, 21 runs: 2 to 3 s each on 4 vCPUs, summing to 47 s.", "Its runs, timed or not, include those on the perfect crystal, and any on an element, but not those behind its hull of competing phases."]}}